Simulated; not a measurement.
{"formula": "Y2AgIn", "space_group": "P4/mmm", "property": "Bader charges", "method": {"name": "r²SCAN, with Bader's analysis of the density", "program": "our DFT code", "known_error": "In our tests on over 100 crystals, our DFT code's and VASP's mean charges of an element differed by 0.01 e in the median, and by about 0.3 e at most, in perchlorates, where our DFT code's match a calculation with all the electrons."}, "notes": ["A Bader charge is not an oxidation state: in a salt it's usually smaller, and in an alloy it also counts how the atoms share the space.", "Our own script averages the atoms' charges, and gives any maximum of the density on a bond between two like atoms of a non-metal or metalloid to those atoms.", "Electrons between the atoms, as in an electride, count as an atom's unless the density has a maximum there."], "values": {"mean_charges_e": {"Y": 1.54, "Ag": -1.58, "In": -1.5}, "mean_basin_volumes_Å3": {"Y": 17.7, "Ag": 30.6, "In": 35.0}}, "structure": {"cell": {"a": 3.646, "c": 7.601}, "sites": [["Y", "2g", 0, 0, 0.2367], ["Ag", "1c", 0.5, 0.5, 0], ["In", "1d", 0.5, 0.5, 0.5]], "relaxed_in": "r²SCAN", "starting_structure": "a calculated one from the Open Quantum Materials Database"}, "ground_state": {"method": "r²SCAN", "program": "our DFT code", "energy_above_hull_meV_per_atom": 12, "magnetic_order": "none"}, "notes_on_the_results": {"notes": ["The remaining notes are on the crystal's structure and ground state.", "The crystal lies 12 meV per atom above another structure of this formula, one built by analogy with a form of Dy₂AgIn, in space group Fm-3m."]}, "run_times": {"this_property": ["Our DFT code, r²SCAN single point with Bader charges (4 atoms, 1,944 k-points): 18 s on 4 vCPUs (AMD EPYC)."]}}